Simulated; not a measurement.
{"formula": "BaCaGaF7", "space_group": "P2/c", "property": "lattice thermal conductivity", "of": {"temperature_K": 600}, "method": {"name": "the phonons' Boltzmann equation with three-phonon, four-phonon and isotope scattering, and wave-like tunnelling between branches, on forces from r²SCAN", "program": "The DFT code, phono3py 4.13 and FourPhonon 1.3, with our own scripts for the force constants", "known_error": "In our tests near 300 K, some in PBEsol, crystals that were too anharmonic for this method or had imaginary modes came out at 0.3 to 4 times the measured value."}, "notes": ["The crystal is taken as perfectly ordered, and any mixing of its elements on one kind of site, as in a solid solution, would usually lower the conductivity, and greatly if their masses differ widely.", "Wavevectors q are in the reciprocal axes of the conventional cell.", "The remaining notes are on the crystal's structure and ground state.", "The gap of a halide in r²SCAN is typically 25 to 35% too narrow, by our tests."], "caution": "Some of these results are doubtful; see the notes after them.", "structure": {"cell": {"a": 5.4, "b": 5.417, "c": 19.563, "beta": 103.68}, "sites": [["Ba", "4g", 0.1806, 0.2389, 0.4318], ["Ca", "2e", 0, 0.676, 0.25], ["Ca", "2f", 0.5, 0.2061, 0.25], ["Ga", "4g", 0.3203, 0.2268, 0.6193], ["F", "4g", 0.004, 0.2834, 0.942], ["F", "4g", 0.1525, 0.0255, 0.6773], ["F", "4g", 0.2325, 0.3688, 0.309], ["F", "4g", 0.2537, 0.4936, 0.6751], ["F", "4g", 0.3405, 0.0562, 0.064], ["F", "4g", 0.3756, 0.1317, 0.8163], ["F", "4g", 0.4699, 0.4102, 0.5611]], "relaxed_in": "r²SCAN", "starting_structure": "a calculated one from the Materials Project"}, "values": {"conductivity_W_per_m_K": null}, "ground_state": {"method": "r²SCAN", "program": "dft", "energy_above_hull_meV_per_atom": 0, "magnetic_order": "none"}, "notes_on_the_results": {"notes": ["The conductivity isn't settled, since at 600 K the calculated widths of its phonons are on average 10.8% of their frequencies, and we trust this perturbation theory only up to 8%. The fitted force constants give no imaginary phonon.", "The solution itself came to 0.91 W/(m K), as a mean over directions. That and the figures below may be far off, and count as no values. In our tests, crystals that were too anharmonic mostly came out at 0.4 to 0.9 times their measured conductivities, but CuI at 4 times. The force constants were fitted to the forces in 70 randomly displaced supercells, with Born charges found by perturbation theory with r²SCAN.", "By direction, the solution came to 0.94 W/(m K) along a, 0.91 along b and 0.87 along c.", "The heat capacity is 2.86 MJ/(m³ K). In displacements as large as classical thermal motion's, the cubic forces are 29% of the harmonic ones. The strongest bonds set that figure, which says little of a loosely held atom. Over all the modes, most of which carry little heat, the phonons' widths are on average 10.8% of their frequencies. Four-phonon collisions make 21% of the scattering of those that carry the heat.", "Half of the heat is carried by phonons below 44 cm⁻¹, and nine tenths below 217, in a spectrum that reaches 585 and whose widest gap runs from 431 to 473. Half is carried by free paths of over 4.0 nm, in modes that hold 0.51% of the heat capacity. Half is carried by phonons that are faster than 2.1 km/s, and half by those that live longer than 2.0 ps. These medians follow whichever modes still carry the heat, so more scattering can raise them.", "By frequency, in steps of 50 cm⁻¹ from zero, the shares of the heat are 59, 24, 4, 2, 2, 2 and 2%, with 5% above 350. By branch, counted from the lowest at each wavevector, the first 6 carry 22, 18, 11, 5, 13 and 3%, and the other 114 together 28%.", "These are the 8 modes with the largest shares of the heat on this mesh of 147 wavevectors, each with its number of equivalent wavevectors, its frequency, speed and lifetime, and their joint share: branch 5 at q = (0, 0, 1/3), ×2, 32 cm⁻¹, 5.2 km/s, 5.7 ps, 5.5%; branch 3 at q = (0, 1/7, 0), ×2, 39 cm⁻¹, 3.9 km/s, 3.8 ps, 3.6%; branch 1 at q = (1/7, 0, 0), ×2, 21 cm⁻¹, 2.6 km/s, 7.7 ps, 3.0%; branch 2 at q = (0, 1/7, 1/3), ×4, 29 cm⁻¹, 2.6 km/s, 3.8 ps, 2.6%; branch 5 at q = (0, 1/7, 1/3), ×4, 46 cm⁻¹, 3.4 km/s, 2.2 ps, 2.5%; branch 1 at q = (0, 1/7, 1/3), ×4, 27 cm⁻¹, 2.6 km/s, 3.7 ps, 2.5%; branch 1 at q = (0, 0, 1/3), ×2, 13 cm⁻¹, 2.0 km/s, 15 ps, 2.3%; branch 1 at q = (1/7, 0, −1/3), ×2, 24 cm⁻¹, 2.6 km/s, 5.0 ps, 2.1%. The modes nearest Γ also stand for the longer waves that the mesh misses, so their shares, and those of the lowest frequencies, depend on the mesh. The four-phonon rates are sampled at random, so the lifetime and share of a mode that is scattered mostly that way can be far off.", "It would be 12% higher without four-phonon scattering, the same with one isotope of each element, and the same by relaxation times, which treat every collision as resisting the flow. Tunnelling between modes gives 61% of it, or 0.55 W/(m K), which is left out of the shares of the heat above. Our own correction for the longest sound waves, which phono3py's mesh samples poorly, gives 7% of the conductivity. In grains of 100 nm, whose walls scatter every phonon, it is 0.88 W/(m K), or 97% as much. That includes 0.55 W/(m K) of tunnelling, which was calculated again with the walls' scattering added to the modes' widths. Of the heat in those grains, tunnelling aside, half is carried below 46 cm⁻¹ and nine tenths below 239, and the lowest three branches carry 49%. With tunnelling, the conductivity within such a grain is 0.92 W/(m K) along a, 0.89 along b and 0.83 along c. Tunnelling isn't calculated again for the mean values without four-phonon scattering and with one isotope of each element, but is held at 0.55 W/(m K).", "By the fitted force constants, the lowest optical mode at Γ is 36 cm⁻¹, moving the atoms mostly along b, with 46% of its kinetic energy on F, 22% on Ga, 17% on Ba and 15% on Ca; and the lowest mode of the waves that double the cell, at q = (0, 0, 1/2), is 17 cm⁻¹, with 39% of its kinetic energy on F, 29% on Ba, 20% on Ga and 12% on Ca. Under 40 cm⁻¹ the fit can be off by tens of cm⁻¹, and can hide a weak instability. A mode can be low because its atoms are heavy, so these shares needn't show which atom is held most loosely.", "At 600 K its phonons are strongly damped. Heat then also shifts their frequencies, which is left out, and can change the value by a third or more.", "A separate calculation of its harmonic spectrum, by frozen waves, found no imaginary mode at its own wavevectors."]}, "run_times": {"this_property": ["Drawing of randomly displaced supercells: 8 s on 4 vCPUs (AMD EPYC).", "r²SCAN single point, 74 runs: from 9 s (120 atoms, 2 k-points) to 43 s (200 atoms, 3 k-points) on 16 vCPUs (AMD EPYC), summing to 26 min.", "r²SCAN DFPT permittivity and Born charges with their ground state (40 atoms, 18 k-points, further k-points of its own for the field's response): 58 s on 16 vCPUs (AMD EPYC).", "phono3py and FourPhonon, phonon Boltzmann transport with three-phonon scattering and randomly sampled four-phonon processes, after a fit of force constants to given forces (40 atoms, 147 three-phonon q-points): 24 min on 16 vCPUs (AMD EPYC).", "Together these used 14 vCPU-hours."]}}